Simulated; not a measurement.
{"material": "amorphous La₀.₈Mg₀.₂O₁.₀₂N₀.₂₅ on GaN", "family": "amorphous insulators on GaN and silicon carbide", "design": {"channel": "GaN", "host": "La", "guest": "Mg", "share": 0.2, "nitrogen": 0.2}, "what": "one cell of amorphous La₀.₈Mg₀.₂O₁.₀₂N₀.₂₅", "formula": "La32Mg8N10O41", "method": "Quenched from the melt with the learned potential PET-MAD, which also gave the vibrations, and relaxed with its cell in r²SCAN (our DFT code). The gap with vibrations is from one snapshot, so its difference from the gap at rest is noisy. A gap is at Γ. It passes over one filled level for every 20 anions, and up to as many empty ones that are spread over fewer than ten atoms. The optical permittivity is from r²SCAN in VASP.", "check_against_measurements": {"summary": "Barriers for holes were compared with 18 photoemission values from three groups, mostly of simple oxides on GaN. A change of insulator within one group's values was 0.63 eV off, against 1.03 eV for predicting no change, but among the metal oxides alone it was hardly better than predicting no change. Barriers for electrons failed the same check (1.6 eV off, no better than no change), and oxynitrides, the interface's own dipole and the other properties are unchecked.", "properties": {"barrier for holes": {"bar": "missed, with an error in a change of 0.63 eV, where 0.5 was allowed and predicting no change gives 1.03", "least_change_taken_as_resolved": "0.65 eV"}}, "failed": {"barrier for electrons": "an error in a change of 1.63 eV, against a bar of 0.50 and 1.60 for predicting no change"}}, "known_limit": "Against 12 measured cases on GaN and SiC, ten of this method's conduction edges were within about 0.8 eV, as often high as low. MgO's was about 3 eV too low, and that of an oxide of Al and Ti 1.5 eV too high. So a change in the barrier for electrons between insulators was no better than predicting none.", "caveats": ["By our own rule, a cell is partly crystallised if its cations' strongest Bragg peak is over half a perfect crystal's. Glassy ones have 0.15 to 0.4 of it, and some lie between.", "The hybrid's gaps of these glasses can miss those of real films by about 2 eV either way. Silica's is 9.9 eV against a measured 8.9 (Afanas'ev and Stesmans, 2000), and MgO's barriers on GaN are 2.3 eV for holes and 0.1 for electrons, against a measured 1.2 and 2.8 (Supardan and colleagues, 2019)."], "quench_ps": 13.8, "partly_crystallised": false, "density_g_cm3": 5.753, "optical_permittivity_zz": 4.682, "gap_ev": {"r2scan": 2.584, "hse06": 3.334, "dielectric_dependent_pbe0": 3.789, "dielectric_dependent_pbe0_with_vibrations": 3.698}, "cations": {"La": {"anions_around": 6.031, "median_bond_angstrom": 2.472}, "Mg": {"anions_around": 4.125, "median_bond_angstrom": 2.013}}, "largest_force_left_ev_angstrom": 0.053, "structure_from_learned_potential": {"lattice_angstrom": [[11.589, 0.0, 0.0], [0.0, 11.589, 0.0], [0.0, 0.0, 11.589]], "sites_fractional": [["La", 0.4629, 0.1781, 0.6145], ["Mg", 0.3843, 0.3275, 0.3968], ["La", 0.7546, 0.4936, 0.0177], ["La", 0.6695, 0.7618, 0.9702], ["Mg", 0.9858, 0.1042, 0.3416], ["La", 0.04, 0.837, 0.2259], ["La", 0.8379, 0.0123, 0.1152], ["La", 0.5081, 0.4901, 0.1896], ["N", 0.8541, 0.4304, 0.5447], ["La", 0.3464, 0.5155, 0.5853], ["N", 0.1606, 0.2903, 0.9826], ["O", 0.157, 0.7427, 0.0806], ["La", 0.4868, 0.8085, 0.4682], ["Mg", 0.1741, 0.4075, 0.8292], ["N", 0.6602, 0.6831, 0.472], ["O", 0.7906, 0.9034, 0.5938], ["O", 0.716, 0.1714, 0.1733], ["La", 0.5597, 0.4308, 0.8065], ["N", 0.2956, 0.0541, 0.8149], ["Mg", 0.1233, 0.1383, 0.0909], ["La", 0.9716, 0.9226, 0.5146], ["O", 0.022, 0.2, 0.2081], ["La", 0.1088, 0.3546, 0.4785], ["O", 0.9564, 0.0723, 0.6892], ["O", 0.5867, 0.92, 0.339], ["Mg", 0.3158, 0.8915, 0.6599], ["Mg", 0.2159, 0.8392, 0.4373], ["O", 0.8624, 0.825, 0.0146], ["La", 0.7371, 0.7309, 0.6643], ["La", 0.9548, 0.2727, 0.9205], ["O", 0.0233, 0.4443, 0.3195], ["La", 0.8819, 0.9485, 0.8301], ["O", 0.5021, 0.0628, 0.9957], ["La", 0.721, 0.766, 0.2771], ["O", 0.5279, 0.4131, 0.616], ["O", 0.8124, 0.6256, 0.8625], ["La", 0.4753, 0.9259, 0.8442], ["La", 0.9908, 0.6734, 0.975], ["O", 0.8844, 0.9535, 0.3122], ["La", 0.343, 0.6302, 0.9192], ["O", 0.9305, 0.6904, 0.6239], ["O", 0.0464, 0.3254, 0.7317], ["O", 0.6911, 0.4381, 0.2737], ["O", 0.8417, 0.1862, 0.4015], ["N", 0.8337, 0.1124, 0.9384], ["O", 0.9014, 0.6898, 0.2512], ["N", 0.1579, 0.923, 0.5964], ["N", 0.6769, 0.89, 0.8069], ["O", 0.0497, 0.8177, 0.846], ["O", 0.1196, 0.9774, 0.3445], ["La", 0.1991, 0.9108, 0.9493], ["La", 0.1469, 0.1152, 0.6745], ["O", 0.0713, 0.7573, 0.4159], ["La", 0.857, 0.3285, 0.2496], ["O", 0.3161, 0.7351, 0.5538], ["O", 0.4466, 0.483, 0.3916], ["O", 0.3029, 0.7893, 0.8013], ["Mg", 0.3063, 0.7299, 0.1654], ["Mg", 0.6551, 0.9847, 0.6497], ["O", 0.7754, 0.3713, 0.8458], ["N", 0.4813, 0.9501, 0.629], ["La", 0.8482, 0.2237, 0.594], ["O", 0.0652, 0.1606, 0.4857], ["O", 0.33, 0.5649, 0.1203], ["O", 0.2837, 0.0815, 0.1229], ["O", 0.5338, 0.6303, 0.8636], ["O", 0.3368, 0.463, 0.7948], ["O", 0.3945, 0.818, 0.0369], ["O", 0.2985, 0.3141, 0.5507], ["O", 0.137, 0.5326, 0.5704], ["O", 0.2416, 0.3161, 0.3044], ["La", 0.1298, 0.7181, 0.6794], ["La", 0.9521, 0.6005, 0.427], ["O", 0.5738, 0.386, 0.0203], ["O", 0.0484, 0.9918, 0.0569], ["N", 0.9291, 0.4228, 0.0681], ["La", 0.4703, 0.9555, 0.164], ["La", 0.6525, 0.1946, 0.9707], ["La", 0.6522, 0.4786, 0.4674], ["La", 0.1404, 0.4132, 0.1535], ["La", 0.351, 0.1976, 0.9454], ["N", 0.4544, 0.1681, 0.3945], ["O", 0.6325, 0.6378, 0.1375], ["O", 0.6626, 0.1422, 0.58], ["O", 0.6585, 0.8967, 0.1194], ["La", 0.6496, 0.1082, 0.3652], ["O", 0.5118, 0.2353, 0.8127], ["O", 0.3353, 0.8313, 0.3036], ["La", 0.2627, 0.1147, 0.3236], ["La", 0.9232, 0.4946, 0.7224], ["O", 0.1037, 0.5658, 0.8408]]}, "structure_after_r2scan": {"lattice_angstrom": [[11.729, -0.199, 0.133], [-0.199, 11.663, -0.033], [0.133, -0.033, 11.473]], "sites_fractional": [["La", 0.4715, 0.1766, 0.6203], ["Mg", 0.3785, 0.2997, 0.3802], ["La", 0.7528, 0.4889, 0.0187], ["La", 0.6834, 0.7637, 0.985], ["Mg", 0.9669, 0.1101, 0.3278], ["La", 0.0183, 0.8283, 0.2321], ["La", 0.8336, 0.0264, 0.1125], ["La", 0.5031, 0.498, 0.1878], ["N", 0.8432, 0.4281, 0.5552], ["La", 0.3456, 0.4998, 0.5687], ["N", 0.1866, 0.3173, 0.9803], ["O", 0.146, 0.754, 0.0876], ["La", 0.4845, 0.8109, 0.4927], ["Mg", 0.1814, 0.4177, 0.8287], ["N", 0.6424, 0.6791, 0.4919], ["O", 0.806, 0.8982, 0.5946], ["O", 0.7122, 0.1768, 0.1699], ["La", 0.5505, 0.4382, 0.8038], ["N", 0.2885, 0.0671, 0.8003], ["Mg", 0.1244, 0.1101, 0.1318], ["La", 0.9856, 0.9373, 0.5182], ["O", 0.982, 0.1937, 0.175], ["La", 0.11, 0.3397, 0.4574], ["O", 0.9724, 0.0674, 0.6872], ["O", 0.5805, 0.914, 0.3509], ["Mg", 0.3138, 0.9343, 0.6781], ["Mg", 0.2296, 0.8043, 0.4429], ["O", 0.8794, 0.8208, 0.0549], ["La", 0.7469, 0.7257, 0.6733], ["La", 0.9836, 0.2531, 0.9481], ["O", 0.0274, 0.4424, 0.3146], ["La", 0.8959, 0.9568, 0.8359], ["O", 0.5065, 0.0606, 0.9889], ["La", 0.7161, 0.7742, 0.2942], ["O", 0.5239, 0.3967, 0.6093], ["O", 0.8153, 0.6302, 0.878], ["La", 0.4948, 0.9106, 0.8488], ["La", 0.9957, 0.6713, 0.9718], ["O", 0.8706, 0.956, 0.3185], ["La", 0.3469, 0.6399, 0.9156], ["O", 0.9392, 0.671, 0.6409], ["O", 0.0491, 0.3245, 0.7464], ["O", 0.6853, 0.4392, 0.2674], ["O", 0.8381, 0.2017, 0.3962], ["N", 0.8221, 0.1187, 0.9296], ["O", 0.8867, 0.6848, 0.291], ["N", 0.205, 0.9541, 0.5466], ["N", 0.6916, 0.8817, 0.8114], ["O", 0.0508, 0.8176, 0.8391], ["O", 0.0973, 0.0121, 0.2728], ["La", 0.1999, 0.9215, 0.9473], ["La", 0.1545, 0.1479, 0.6778], ["O", 0.0707, 0.7681, 0.4256], ["La", 0.8548, 0.3397, 0.2429], ["O", 0.313, 0.7007, 0.5439], ["O", 0.4412, 0.4569, 0.3826], ["O", 0.3002, 0.8004, 0.7955], ["Mg", 0.2954, 0.7396, 0.1644], ["Mg", 0.6694, 0.9792, 0.6525], ["O", 0.7522, 0.3837, 0.8417], ["N", 0.4919, 0.9516, 0.6458], ["La", 0.8483, 0.2224, 0.5928], ["O", 0.0501, 0.1453, 0.4754], ["O", 0.3203, 0.5745, 0.1226], ["O", 0.283, 0.0625, 0.1003], ["O", 0.5353, 0.6467, 0.8663], ["O", 0.3396, 0.4792, 0.779], ["O", 0.3915, 0.8199, 0.0386], ["O", 0.2864, 0.2801, 0.5438], ["O", 0.1364, 0.5163, 0.5593], ["O", 0.2324, 0.2949, 0.2938], ["La", 0.1397, 0.7039, 0.6835], ["La", 0.9613, 0.5905, 0.445], ["O", 0.559, 0.3944, 0.0189], ["O", 0.0471, 0.0385, 0.9938], ["N", 0.9323, 0.4302, 0.0523], ["La", 0.4658, 0.9629, 0.1652], ["La", 0.6509, 0.2025, 0.9646], ["La", 0.6493, 0.474, 0.4655], ["La", 0.1598, 0.4234, 0.1488], ["La", 0.3502, 0.1952, 0.9513], ["N", 0.4563, 0.149, 0.3911], ["O", 0.6308, 0.6465, 0.1478], ["O", 0.6711, 0.1349, 0.5809], ["O", 0.6578, 0.9072, 0.1231], ["La", 0.6494, 0.1048, 0.3626], ["O", 0.5074, 0.2428, 0.8118], ["O", 0.3223, 0.8423, 0.3027], ["La", 0.2594, 0.0652, 0.3767], ["La", 0.9143, 0.4796, 0.738], ["O", 0.119, 0.5741, 0.8389]]}, "run_times": ["r²SCAN and HSE06 on the channel's crystal in our DFT code (4 atoms): 11 s on 16 vCPUs (Intel Xeon).", "melt, quench and vibrations of the glass with PET-MAD, 6 runs (91 atoms): 867 to 961 s each on 4 vCPUs (Intel Xeon).", "r²SCAN relaxation of the glass in our DFT code, 6 runs (91 atoms): 264 to 582 s each on 16 vCPUs (Intel Xeon).", "levels of the glass in our DFT code, once with HSE06 and twice with dielectric-dependent PBE0, 6 runs (91 atoms): 442 to 531 s each on 16 vCPUs (Intel Xeon).", "melt and quench of the insulator on the channel with PET-MAD, 10 runs (278 atoms): 821 to 1,419 s each on 16 vCPUs (AMD EPYC, Intel Xeon).", "r²SCAN relaxation of the stack in our DFT code, 10 runs (368 atoms): 492 to 2,160 s each on 16 vCPUs (Intel Xeon)."]}